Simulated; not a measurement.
{"formula": "Na4TaNb3N8", "space_group": "R-3m", "property": "effective masses", "method": {"name": "r²SCAN without spin–orbit coupling or phonons, as the bare bands' conductivity masses, averaged over each edge's carriers at 300 K", "program": "The DFT code and BoltzTraP2 26.3.1", "known_error": "In our tests against HSE06 with spin–orbit coupling, r²SCAN's mean masses were 8% off for the electrons of 12 semiconductors and 13% off for the holes of nine, which were mostly too light."}, "notes": ["A carrier's mass is the harmonic mean over directions.", "The distance to the next band is the least at one k-point, among the states within 0.1 eV of the edge.", "Spin–orbit coupling on its heavy atoms can change the masses markedly.", "The calculated cell is nearly 4 copies of a smaller one. That folds the bands, so the next band can be the same one, brought from another wavevector.", "The remaining notes are on the crystal's structure and ground state.", "The gap in r²SCAN is typically 20 to 30% too narrow, by our tests."], "structure": {"cell": {"a": 6.25, "c": 16.888}, "sites": [["Na", "3a", 0, 0, 0], ["Na", "9e", 0.5, 0, 0], ["Ta", "3b", 0, 0, 0.5], ["Nb", "9d", 0.5, 0, 0.5], ["N", "6c", 0, 0, 0.2311], ["N", "18h", 0.1661, 0.8339, 0.5645]], "relaxed_in": "r²SCAN", "starting_structure": "a calculated one from the Alexandria database"}, "values": {"electron_mass_mₑ": 0.74, "electron_masses_by_direction_mₑ": {"in the ab plane": 0.61, "along c": 1.3}, "electron_density_of_states_mass_mₑ": 1.2, "effective_density_of_conduction_states_at_300_K_per_cm3": 3.5e+19, "distance_to_the_next_conduction_band_eV": 0.0, "hole_mass_mₑ": 0.41, "hole_masses_by_direction_mₑ": {"in the ab plane": 0.28, "along c": 16}, "hole_density_of_states_mass_mₑ": 1.5, "effective_density_of_valence_states_at_300_K_per_cm3": 4.4e+19, "distance_to_the_next_valence_band_eV": 0.0}, "ground_state": {"method": "r²SCAN", "program": "dft", "energy_above_hull_meV_per_atom": 10, "magnetic_order": "none"}, "notes_on_the_results": {"notes": ["Two bands meet at the conduction bottom, to within 5 meV.", "Two bands meet at the valence top, to within 5 meV."]}, "run_times": {"this_property": ["r²SCAN single point with band energies (16 atoms, 4×4×4 k-mesh, bands at 40 k-points): 14 s on 4 vCPUs (Intel Xeon).", "r²SCAN single point with band energies, 5 runs (16 atoms, 4×4×4 k-mesh): from 6 s (bands at 203 k-points) to 19 s (bands at 217 k-points) on 16 vCPUs, summing to 65 s.", "BoltzTraP2, band interpolation and Boltzmann transport (16 atoms, 8 bands, 678 irreducible k-points): 25 s on 4 vCPUs (AMD EPYC).", "Together these used 20 vCPU-minutes."]}}